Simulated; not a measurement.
{"formula": "SrHfPt", "space_group": "P4/nmm", "property": "surface energy and work function", "of": {"face": "(1 0 3)", "termination": "Sr, with HfPt at 0.18 Å beneath it as cut"}, "method": {"name": "r²SCAN on a slab", "program": "dft", "known_error": "In our r²SCAN tests, work functions were 0.2 eV too low on average and up to 0.7 (37 faces of 16 crystals), and five elements' mean surface energies within 21% of measurement; compounds' are untested."}, "notes": ["The surface stress is rough: in our test on one face of a metal, it went from 0.8 to 1.9 N/m with the mesh and the thickness.", "The slab is bare and stoichiometric. A learned potential (PET-OMat) chose its cut and starting positions, from which r²SCAN relaxed it. A reconstruction may have been missed, and no other thickness was tried.", "The values leave out spin–orbit coupling."], "values": {"surface_energy_J_per_m2": 0.92, "work_function_eV": 2.82, "tensile_surface_stress_averaged_over_directions_N_per_m": 0.8, "outer_atoms_move_out_from_slab_middle_A": {"Sr": -0.12}}, "structure": {"origin_choice": 2, "cell": {"a": 4.691, "c": 7.403}, "sites": [["Sr", "2c", 0.25, 0.25, 0.365], ["Hf", "2a", 0.75, 0.25, 0], ["Pt", "2c", 0.25, 0.25, 0.825]], "relaxed_in": "r²SCAN", "starting_structure": "a calculated one from the Alexandria database", "slab": {"atoms": 30, "thickness_A": 10.9, "surface_cell": {"a": 4.69, "b": 15.9, "gamma": 90.0}}}, "ground_state": {"method": "r²SCAN", "program": "dft", "energy_above_hull_meV_per_atom": 24, "magnetic_order": "none"}, "notes_on_the_results": {"notes": ["The cut breaks 10.7 Sr–Pt (3.41 to 3.60 Å), 8.0 Sr–Hf (3.58 Å), 8.0 Sr–Sr (3.87 Å), 2.7 Hf–Hf (3.32 Å) and 2.7 Hf–Pt (2.68 Å) bonds per nm², for the two new faces together.", "Another cut of this face gives 0.92 J/m²."]}, "run_times": {"this_property": ["The learned potential PET-OMat, first guess at the structure, which DFT may not use (6 atoms): 7 s on 4 vCPUs (Intel Xeon).", "The learned potential PET-OMat, screening and relaxations of candidate slabs, 3 runs (at most 112 atoms): from 38 s (1 face) to 2.3 min (12 faces) on 16 vCPUs, summing to 4.1 min.", "r²SCAN relaxation in a fixed cell, 5 runs (cell with vacuum): from 13 s (12 atoms, 64 k-points, 4 steps) to 2.5 min (30 atoms, 24 k-points, 6 steps) on 16 vCPUs, summing to 7.1 min.", "r²SCAN single point, 4 runs: from 33 s (6 atoms, 1,296 k-points) to 2.5 min (6 atoms, 1,440 k-points) on 4 vCPUs (Intel Xeon), summing to 5.9 min.", "r²SCAN single point, 4 runs (30 atoms, cell with vacuum): from 40 s (60 k-points) to 57 s (48 k-points) on 16 vCPUs (AMD EPYC), summing to 3.5 min.", "Together these used 4.3 vCPU-hours.", "These runs were for 5 cuts of its faces together."]}}